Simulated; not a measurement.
{"formula": "ScHfAu6", "space_group": "C2/m", "property": "Bader charges", "method": {"name": "r²SCAN, with Bader's analysis of the density", "program": "our DFT code", "known_error": "In our tests on over 100 crystals, our DFT code's and VASP's mean charges of an element differed by 0.01 e in the median, and by about 0.3 e at most, in perchlorates, where our DFT code's match a calculation with all the electrons."}, "notes": ["Sites are numbered by element in the order of the structure's list, and are given only where an element's atoms differ by 0.05 e or more.", "A Bader charge is not an oxidation state: in a salt it's usually smaller, and in an alloy it also counts how the atoms share the space.", "Our own script averages the atoms' charges, and gives any maximum of the density on a bond between two like atoms of a non-metal or metalloid to those atoms.", "Electrons between the atoms, as in an electride, count as an atom's unless the density has a maximum there.", "The values leave out spin–orbit coupling."], "caution": "The crystal's structure or ground state is in some doubt; see the notes after the results.", "values": {"mean_charges_e": {"Sc": 1.73, "Hf": 1.95, "Au": -0.61}, "charges_of_unlike_sites_e": {"Au1": -0.67, "Au2": -0.65, "Au3": -0.52}, "mean_basin_volumes_Å3": {"Sc": 10.3, "Hf": 12.8, "Au": 20.2}}, "structure": {"cell": {"a": 8.981, "b": 4.271, "c": 8.537, "beta": 118.35}, "sites": [["Sc", "2a", 0, 0, 0], ["Hf", "2c", 0, 0, 0.5], ["Au", "4i", 0.249, 0, 0.3758], ["Au", "4i", 0.2512, 0, 0.8738], ["Au", "4i", 0.4974, 0, 0.251]], "relaxed_in": "r²SCAN", "starting_structure": "a calculated one from the Alexandria database"}, "ground_state": {"method": "r²SCAN", "program": "our DFT code", "energy_above_hull_meV_per_atom": 58, "magnetic_order": "none"}, "notes_on_the_results": {"notes": ["The remaining notes are on the crystal's structure and ground state.", "Another structure of this formula, one from OQMD in space group Pmm2, lies 54 meV per atom below the crystal."]}, "run_times": {"this_property": ["Our DFT code, r²SCAN single point with Bader charges (8 atoms, 576 k-points): 21 s on 16 vCPUs (Intel Xeon)."]}}